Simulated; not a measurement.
{"formula": "MgZrRhGa", "space_group": "F-43m", "property": "band gap", "method": {"name": "HSE06, without phonons or spin–orbit coupling", "program": "dft", "known_error": "In our tests HSE06 closed several narrow gaps, of up to 0.3 eV, and an optical one of 0.75 eV. A zero can also be false where the real crystal has a lower symmetry."}, "structure": {"cell": {"a": 6.478}, "sites": [["Mg", "4a", 0, 0, 0], ["Zr", "4b", 0.5, 0.5, 0.5], ["Rh", "4c", 0.25, 0.25, 0.25], ["Ga", "4d", 0.75, 0.75, 0.75]], "relaxed_in": "r²SCAN", "starting_structure": "a calculated one from the Alexandria database"}, "values": {"band_gap_eV": 0.0}, "ground_state": {"method": "r²SCAN", "program": "dft", "energy_above_hull_meV_per_atom": 100, "band_gap_eV": 0.0, "magnetic_order": "none"}, "run_times": {"this_property": ["HSE06 single point with band energies (4 atoms, 6×6×6 k-mesh, bands at 1 k-point): 9 s on 16 vCPUs (AMD EPYC)."]}}